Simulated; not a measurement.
{"formula": "Na3Fe(NH3)(CN)5·7H2O", "space_group": "P-1", "property": "orbital make-up of the electronic states", "method": {"name": "r²SCAN+rVV10, with Löwdin's projections of the states", "program": "our DFT code", "known_error": "In our tests on 61 crystals, our DFT code and VASP agreed within 0.05 eV on a centre and 1 point on a share nine times in ten, but another choice of orbitals often changes a share by 10 to 60% of itself, and typically moves a centre by 0.1 eV, or by 0.3 for an early metal's d and 0.7 for a metal's p."}, "notes": ["Our DFT code projects the states on free atoms' orbitals, made orthogonal by Löwdin's method, and our own script averages over energy, so counts and shares are approximate.", "A shell's centre is the mean energy of the middle 80% of its filled states, over all its element's atoms, and its marks are the means around their 10% and 90% points. Its count includes its share of the bonds, so a formally empty shell has one too.", "What a shell has below the lowest energy that is counted, as in the 2s bands of N, O and F, is left out, so its count can be short.", "Energies are from the valence-band top, and states are counted down to −12 eV. A shell may have gaps between its marks, so its centre is a mean and needn't be a level. Weight in a distant band can pull a mark far out, and the centre too.", "The shares of the highest filled and the lowest empty state are means over any states that are degenerate with them. Those within 0.3 eV can differ, since a flatter band nearby can outweigh that state.", "The rest of the states lies in shells that aren't named, such as most elements' outer s, or in no orbital, as between the atoms. Most metals' empty p shells aren't projected on, so their neighbours' counts and shares take in part of that weight.", "The remaining notes are on the crystal's structure and ground state.", "The gap in r²SCAN+rVV10 is typically 20 to 30% too narrow, by our tests."], "caution": "The crystal's structure or ground state is in some doubt; see the notes after the results.", "structure": {"cell": {"a": 8.135, "b": 9.379, "c": 11.165, "alpha": 92.97, "beta": 102.44, "gamma": 114.12}, "sites": [["Na", "2i", 0.0052, 0.0781, 0.2612], ["Na", "2i", 0.0366, 0.3348, 0.9525], ["Na", "2i", 0.3659, 0.1273, 0.6504], ["Fe", "2i", 0.3476, 0.6215, 0.6555], ["C", "2i", 0.1355, 0.4938, 0.7056], ["C", "2i", 0.2304, 0.7537, 0.6028], ["C", "2i", 0.4428, 0.2481, 0.397], ["C", "2i", 0.4465, 0.7381, 0.8095], ["C", "2i", 0.4659, 0.4933, 0.7078], ["O", "2i", 0.0844, 0.1462, 0.6433], ["O", "2i", 0.0808, 0.3161, 0.1735], ["O", "2i", 0.1323, 0.9468, 0.1342], ["O", "2i", 0.2219, 0.6242, 0.0406], ["O", "2i", 0.3111, 0.3431, 0.9359], ["O", "2i", 0.3206, 0.0238, 0.84], ["O", "2i", 0.3357, 0.8698, 0.3312], ["N", "2i", 0.0036, 0.4174, 0.7395], ["N", "2i", 0.1567, 0.8362, 0.5761], ["N", "2i", 0.238, 0.4844, 0.4823], ["N", "2i", 0.3119, 0.1676, 0.4296], ["N", "2i", 0.4556, 0.5835, 0.2561], ["N", "2i", 0.4923, 0.1889, 0.0892], ["H", "2i", 0.0038, 0.1409, 0.5626], ["H", "2i", 0.0245, 0.383, 0.198], ["H", "2i", 0.2158, 1.0191, 0.092], ["H", "2i", 0.0931, 0.2376, 0.6932], ["H", "2i", 0.0971, 0.4407, 0.4536], ["H", "2i", 0.2134, 0.3863, 0.2025], ["H", "2i", 0.2294, 0.7668, 0.3214], ["H", "2i", 0.2188, 0.9299, 0.202], ["H", "2i", 0.2675, 0.3888, 0.4802], ["H", "2i", 0.2896, 0.5461, 0.4163], ["H", "2i", 0.3217, 0.9389, 0.3921], ["H", "2i", 0.306, 0.6818, 0.9919], ["H", "2i", 0.3037, 0.6231, 0.1182], ["H", "2i", 0.3697, 0.9452, 0.8474], ["H", "2i", 0.3744, 0.0871, 0.9225], ["H", "2i", 0.3825, 0.3045, -0.0042], ["H", "2i", 0.3909, 0.391, 0.8825]], "relaxed_in": "r²SCAN+rVV10", "starting_structure": "a measured one from the Crystallography Open Database"}, "values": {"filled_shells": {"Fe 3d": {"electrons_per_atom": 6.8, "centre_eV": -1.19, "lower_mark_eV": -5.2, "upper_mark_eV": 0.0}, "C 2p": {"electrons_per_atom": 2.5, "centre_eV": -3.9, "lower_mark_eV": -6.9, "upper_mark_eV": -2.4}, "O 2p": {"electrons_per_atom": 5.0, "centre_eV": -4.75, "lower_mark_eV": -8.4, "upper_mark_eV": -2.4}, "N 2p": {"electrons_per_atom": 3.8, "centre_eV": -3.86, "lower_mark_eV": -7.1, "upper_mark_eV": -1.8}, "H 1s": {"electrons_per_atom": 0.4, "centre_eV": -7.72, "lower_mark_eV": -8.6, "upper_mark_eV": -5.1}}, "shares_within_0.3_eV_of_the_valence_band_top_percent": {"Fe 3d": 75, "N 2p": 22, "O 2p": 1, "H 1s": 1, "C 2p": 1, "the rest": 1}, "shares_within_0.3_eV_of_the_conduction_band_bottom_percent": {"Fe 3d": 34, "N 2p": 20, "C 2p": 19, "H 1s": 6, "O 2p": 1, "the rest": 20}, "shares_of_the_highest_filled_state_percent": {"Fe 3d": 76, "N 2p": 21, "O 2p": 1, "H 1s": 1, "the rest": 1}, "shares_of_the_lowest_empty_state_percent": {"Fe 3d": 36, "N 2p": 17, "C 2p": 13, "H 1s": 8, "O 2p": 1, "the rest": 24}}, "ground_state": {"method": "r²SCAN+rVV10", "program": "our DFT code", "energy_above_hull_meV_per_atom": 111, "magnetic_order": "none"}, "notes_on_the_results": {"notes": ["The remaining notes are on the crystal's structure and ground state.", "Its volume ends 6% smaller than in the measured structure from which it began."]}, "run_times": {"this_property": ["Our DFT code, r²SCAN+rVV10 single point with density of states (78 atoms, 36 k-points, 336-point k-mesh for the density of states): 6.4 min on 16 vCPUs (AMD EPYC)."]}}